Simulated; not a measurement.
{"formula": "Rb3KBi2O5", "space_group": "Cm", "property": "orbital make-up of the electronic states", "method": {"name": "r²SCAN, with Löwdin's projections of the states", "program": "our DFT code", "known_error": "In our tests on 61 crystals, our DFT code and VASP agreed within 0.05 eV on a centre and 1 point on a share nine times in ten, but another choice of orbitals often changes a share by 10 to 60% of itself, and typically moves a centre by 0.1 eV, or by 0.3 for an early metal's d and 0.7 for a metal's p."}, "notes": ["Our DFT code projects the states on free atoms' orbitals, made orthogonal by Löwdin's method, and our own script averages over energy, so counts and shares are approximate.", "A shell's centre is the mean energy of the middle 80% of its filled states, over all its element's atoms, and its marks are the means around their 10% and 90% points. Its count includes its share of the bonds, so a formally empty shell has one too.", "What a shell has below the lowest energy that is counted, as in the 2s bands of N, O and F, is left out, so its count can be short.", "Energies are from the valence-band top, and states are counted down to −12 eV, or −17 for Rb 4p, K 3p and Bi 6s. A shell may have gaps between its marks, so its centre is a mean and needn't be a level. Weight in a distant band can pull a mark far out, and the centre too.", "The shares of the highest filled and the lowest empty state are means over any states that are degenerate with them. Those within 0.3 eV can differ, since a flatter band nearby can outweigh that state.", "The rest of the states lies in shells that aren't named, such as most elements' outer s, or in no orbital, as between the atoms. Most metals' empty p shells aren't projected on, so their neighbours' counts and shares take in part of that weight.", "These states are calculated without spin–orbit coupling, which would split Bi 6p and Rb 4p.", "The remaining notes are on the crystal's structure and ground state.", "With spin–orbit coupling a gap in r²SCAN is usually too narrow, so it needn't be nearer the real one than the gap without."], "structure": {"cell": {"a": 9.91, "b": 6.732, "c": 7.926, "beta": 99.33}, "sites": [["Rb", "2a", 0, 0, 0], ["Rb", "2a", 0.0212, 0, 0.5229], ["Rb", "2a", 0.3348, 0, 0.3652], ["K", "2a", 0.6654, 0, 0.6385], ["Bi", "2a", 0.3627, 0, 0.8491], ["Bi", "2a", 0.6732, 0, 0.1926], ["O", "2a", 0.5772, 0, 0.934], ["O", "4b", 0.0713, 0.272, 0.2808], ["O", "4b", 0.3663, 0.228, 0.6836]], "relaxed_in": "r²SCAN", "starting_structure": "a calculated one from the Open Quantum Materials Database"}, "values": {"filled_shells": {"Rb 4p": {"electrons_per_atom": 6.0, "centre_eV": -9.87, "lower_mark_eV": -10.3, "upper_mark_eV": -9.4}, "K 3p": {"electrons_per_atom": 6.0, "centre_eV": -12.36, "lower_mark_eV": -12.4, "upper_mark_eV": -12.3}, "Bi 6s": {"electrons_per_atom": 1.4, "centre_eV": -8.17, "lower_mark_eV": -9.3, "upper_mark_eV": -3.3}, "Bi 6p": {"electrons_per_atom": 1.7, "centre_eV": -2.45, "lower_mark_eV": -4.4, "upper_mark_eV": -1.0}, "O 2p": {"electrons_per_atom": 5.1, "centre_eV": -1.24, "lower_mark_eV": -3.5, "upper_mark_eV": -0.3}}, "shares_within_0.3_eV_of_the_valence_band_top_percent": {"O 2p": 83, "Bi 6p": 6, "Bi 6s": 5, "the rest": 5}, "shares_within_0.3_eV_of_the_conduction_band_bottom_percent": {"Bi 6p": 45, "O 2p": 19, "Bi 6s": 2, "the rest": 34}, "shares_of_the_highest_filled_state_percent": {"O 2p": 78, "Bi 6p": 9, "Bi 6s": 8, "the rest": 4}, "shares_of_the_lowest_empty_state_percent": {"Bi 6p": 41, "O 2p": 20, "Bi 6s": 1, "the rest": 37}}, "ground_state": {"method": "r²SCAN", "program": "our DFT code", "energy_above_hull_meV_per_atom": 34, "magnetic_order": "none"}, "notes_on_the_results": {"notes": ["The highest energy at which Rb 4p holds most of the states is −9.35 eV, and the next band begins 0.40 eV above that. The highest energy at which K 3p holds most of the states is −12.30 eV, and the next band begins 1.80 eV above that.", "The remaining notes are on the crystal's structure and ground state.", "Without spin–orbit coupling, a wide gap in r²SCAN of an oxide of Bi is typically within about 10% of the measured edge of absorption."]}, "run_times": {"this_property": ["Our DFT code, r²SCAN single point with density of states (11 atoms, 100 k-points, 700-point k-mesh for the density of states): 40 s on 16 vCPUs (Intel Xeon)."]}}